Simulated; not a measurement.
{"formula": "Tl4Pa3SbO12", "space_group": "Im-3m", "property": "relaxed structure and formation energy", "method": {"name": "r²SCAN", "program": "dft", "known_error": "On compounds of Pa to Cm in our tests, with or without rVV10, it missed over 50 measured formation enthalpies by 0.07 to 0.08 eV per atom and 147 volumes by 2.2% on average. Its competing phases and elements may have used any of our builds. Put on one zero, their energies agreed within 0.13 meV per atom in nine of ten, but about one magnetic run in fifty ended in another state."}, "notes": ["A learned potential took the relaxation's first steps, and DFT finished it. No distortion of lower symmetry was looked for, except any that an order of spins or orbitals brings, so the crystal may be unstable against one.", "The values with spin–orbit coupling rest on a further run, with no atom moved. All the others leave it out. With Pa to Cm we haven't tested the coupling's effect on the formation energy against measurement, and it can differ much between functionals and between programs.", "The hull is built from a list of measured and predicted phases of these elements, in the same method. Most of those were relaxed by a learned potential and then loosely by DFT, which in a few left the potential's cell as it was.", "In our tests the cohesive energies of Th to Cm missed by up to 1 eV per atom.", "Without spin–orbit coupling, which lowers free atoms of Tl, Pb, Bi and Po, the cohesive energy is too high.", "A label such as O1 counts that element's sites, in the structure's order.", "Our list of phases has no other structure of this formula, so none was compared.", "Few compounds of Pa have been made, so a missing competing phase is likelier than usual.", "Protactinium has no stable isotope, so this crystal is radioactive.", "Where empty 5f levels set the gap, that in r²SCAN can be far narrower than a hybrid functional's, and we haven't tested it against measurement.", "With spin–orbit coupling a gap in r²SCAN is usually too narrow, so it needn't be nearer the real one than the gap without."], "caution": "Some of these results are doubtful; see the notes after them.", "structure": {"cell": {"a": 8.587}, "sites": [["Tl", "8c", 0.25, 0.25, 0.25], ["Pa", "6b", 0, 0.5, 0.5], ["Sb", "2a", 0, 0, 0], ["O", "12d", 0.25, 0, 0.5], ["O", "12e", 0.2378, 0, 0]], "relaxed_in": "r²SCAN", "before_relaxation": {"source": "a calculated one from the Alexandria database", "space_group": "Im-3m", "cell": {"a": 8.656}, "sites": [["Tl", "8c", 0.25, 0.25, 0.25], ["Pa", "6b", 0, 0.5, 0.5], ["Sb", "2a", 0, 0, 0], ["O", "12d", 0.25, 0, 0.5], ["O", "12e", 0.2393, 0, 0]]}}, "values": {"formation_energy_eV_per_atom": -2.526, "energy_above_hull_meV_per_atom": 34, "cohesive_energy_eV_per_atom": 5.73, "band_gap_eV": 2.44, "density_g_per_cm3": 9.57, "volume_Å3_per_atom": 15.83, "magnetic_order": "none", "formation_energy_with_spin_orbit_eV_per_atom": -2.504, "band_gap_with_spin_orbit_eV": 2.27, "dimensions_of_bonding": 3, "is_polar": false, "nearest_neighbours_Å": {"Sb–O": 2.04, "Pa–O": 2.15, "Tl–O": 3.04}, "neighbours": {"Tl": "12 O at 3.04 Å [TlO₁₂ cuboctahedron]", "Pa": "6 O (4 at 2.15 and 2 at 2.25 Å) [PaO₆ octahedron]", "Sb": "6 O at 2.04 Å [SbO₆ octahedron]", "O1": "2 Pa at 2.15 Å (180° apart) and 4 Tl at 3.04 Å", "O2": "1 Sb at 2.04 Å, 1 Pa at 2.25 Å and 4 Tl at 3.04 Å"}, "shortest_distances_of_other_pairs_Å": {"Tl–Pa": 3.72, "Tl–Sb": 3.72}, "lowest_mixture_of_other_formulas": [{"formula": "TlPaO3", "space_group": "Pm-3m", "share_of_atoms": 0.75, "formation_energy_eV_per_atom": -2.948, "structure_is_from": "the Materials Project"}, {"formula": "TlSbO3", "space_group": "R-3", "share_of_atoms": 0.25, "formation_energy_eV_per_atom": -1.397, "structure_is_from": "the Materials Project"}], "energy_above_that_mixture_meV_per_atom": 34}, "notes_on_the_results": {"notes": ["Through its 12 O, Tl shares faces with 6 Tl, 6 Pa and 2 Sb, and corners with 12 Tl. Through its 6 O, Pa shares faces with 8 Tl, and corners with 4 Pa (Pa–O–Pa 180°) and 2 Sb. Through its 6 O, Sb shares faces with 8 Tl, and corners with 6 Pa.", "The formation energy is relative to hcp Tl, tetragonal Pa, rhombohedral Sb and O₂ molecules.", "No moments survive from a start with parallel spins.", "Whether the band gap is direct is left open, since the calculated cell is nearly 4 copies of a smaller one, whose bands it folds together."]}, "run_times": {"relaxation_and_ground_state": ["The learned potential PET-MAD, first guess at the structure, which DFT may not use (20 atoms): 10 s on 4 vCPUs (Intel Xeon).", "r²SCAN single point, 3 runs (20 atoms): from 11 s (3×3×3 k-mesh, spin-polarised) to 16 s (5×5×5 k-mesh) on 4 vCPUs (Intel Xeon), summing to 39 s.", "r²SCAN relaxation (20 atoms, 3×3×3 k-mesh, 5 steps): 18 s on 4 vCPUs (Intel Xeon).", "r²SCAN single point with band energies, 2 runs (20 atoms, 3×3×3 k-mesh): 13 s (bands at 4 k-points) and 17 s (bands at 20 k-points) on 4 vCPUs (Intel Xeon).", "r²SCAN+SOC single point with band energies, 2 runs (20 atoms, 3×3×3 k-mesh): 13 s (bands at 8 k-points) and 13 s (with a search for the band edges over many further k-points) on 16 vCPUs (Intel Xeon).", "Together these used 13 vCPU-minutes."]}}